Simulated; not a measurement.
{"formula": "ZnS", "space_group": "R3m", "property": "spin–orbit splittings at the band edges", "method": {"name": "r²SCAN with spin–orbit coupling", "program": "dft", "known_error": "In our tests on 11 semiconductors with no atom heavier than tellurium, r²SCAN's split-off energies were typically 5% under the measured ones (in Carrier and Wei, arXiv:cond-mat/0403409), while its gaps are usually too narrow, and its spin splittings have had only one test against measurement (Sakano et al., arXiv:1205.3005)."}, "notes": ["The bands, and so the gap, were made self-consistent with spin–orbit coupling, with no atom moved.", "The remaining notes are on the crystal's structure and ground state.", "A crystal with this formula and space group has been made, but this one began from another, predicted structure, and needn't have the same arrangement of atoms.", "The gap in r²SCAN is typically 20 to 30% too narrow, by our tests."], "caution": "Some of these results are doubtful; see the notes after them.", "structure": {"cell": {"a": 3.81, "c": 74.739}, "sites": [["Zn", "3a", 0, 0, 0], ["Zn", "3a", 0, 0, 0.0834], ["Zn", "3a", 0, 0, 0.2083], ["Zn", "3a", 0, 0, 0.2917], ["Zn", "3a", 0, 0, 0.4584], ["Zn", "3a", 0, 0, 0.5833], ["Zn", "3a", 0, 0, 0.7084], ["Zn", "3a", 0, 0, 0.8333], ["S", "3a", 0, 0, 0.0312], ["S", "3a", 0, 0, 0.1146], ["S", "3a", 0, 0, 0.2395], ["S", "3a", 0, 0, 0.3229], ["S", "3a", 0, 0, 0.4896], ["S", "3a", 0, 0, 0.6146], ["S", "3a", 0, 0, 0.7396], ["S", "3a", 0, 0, 0.8646]], "relaxed_in": "r²SCAN", "starting_structure": "a calculated one from the Materials Project"}, "values": {"r²SCAN_gap_without_the_coupling_eV": 2.72, "r²SCAN_gap_with_the_coupling_eV": 2.7, "valence_top_at": "Γ", "conduction_bottom_at": "Γ", "valence_spin_splitting_meV": 0, "valence_spin_splitting_coefficient_α_eV_Å": "under 0.05", "conduction_spin_splitting_meV": 0, "conduction_spin_splitting_coefficient_α_eV_Å": "under 0.05"}, "measured": ["Measured on ZnS (zinc-blende, F-43m): band gap 3.67 eV (298 K, direct, optical absorption).", "Measured on ZnS (zincblende, F-43m): band gap 3.68 eV (300 K).", "Measured on ZnS (zinc blende, F-43m): band gap 3.7 eV."], "ground_state": {"method": "r²SCAN", "program": "dft", "energy_above_hull_meV_per_atom": 0, "magnetic_order": "none"}, "notes_on_the_results": {"notes": ["Without the coupling, the valence edge at Γ has three levels within 22 meV. With it, the second pair of levels there lies 12 meV lower than the first, and the third 64 meV lower. The closest fit to one threefold level has a split-off energy of 55 meV. That doesn't count as a value, since without the coupling another level lies only 126 meV beyond them, and may be among those pairs.", "Without the coupling, the conduction edge isn't a threefold level that lies clear of the other bands, so it gets no split-off energy.", "Spins at the valence edge: the band's two branches lie within 1 meV of each other. Near Γ they have no splitting that is linear in k, or one with a coefficient under 0.05 eV Å. The fit gives about 0.007, which is too small to be resolved here.", "Spins at the conduction edge: the band's two branches lie within 1 meV of each other. Near Γ they have no splitting that is linear in k, or one with a coefficient under 0.05 eV Å."]}, "run_times": {"this_property": ["r²SCAN+SOC single point with band energies (16 atoms, 49 k-points, with a search for the band edges over many further k-points): 61 s on 16 vCPUs (Intel Xeon)."]}}